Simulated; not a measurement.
{"formula": "VNiIr2", "space_group": "P4/mmm", "property": "plasma frequency and Fermi velocity", "method": {"name": "r²SCAN", "program": "The DFT code and BoltzTraP2 26.3.1", "known_error": "In our tests on 28 metals, its plasma frequencies missed the measured ones by 13% in the median and were mostly too high, most of all in the magnets Fe and FeSn, at 1.7 and 2.6 times the measured."}, "notes": ["BoltzTraP2 interpolated the bands from 343 irreducible k-points. The sums over the Fermi surface are at 300 K, without spin–orbit coupling. The plasma frequency is Drude's, unscreened. All electrons are taken to have one mean free path λ, which isn't calculated. Correlations that make electrons heavier are left out.", "These are the figures of the magnetic order that is given, and can change much with that order."], "caution": "The crystal's structure or ground state is in some doubt; see the notes after the results.", "structure": {"cell": {"a": 3.81, "c": 3.569}, "sites": [["V", "1a", 0, 0, 0], ["Ni", "1c", 0.5, 0.5, 0], ["Ir", "2e", 0, 0.5, 0.5]], "relaxed_in": "r²SCAN", "starting_structure": "a calculated one from the Alexandria database"}, "values": {"plasma_frequency_eV": 4.89, "rms_fermi_velocity_1e5_m_per_s": 3.65, "resistivity_times_mean_free_path_1e-16_ohm_m2": 8.58, "lowest_plasma_frequency_eV": 4.65, "highest_plasma_frequency_eV": 5.01, "resistivity_times_mean_free_path_along_best_axis_1e-16_ohm_m2": 8.34, "resistivity_times_mean_free_path_along_worst_axis_1e-16_ohm_m2": 9.12, "spin_polarisation_of_current_percent": -28}, "ground_state": {"method": "r²SCAN", "program": "dft", "energy_above_hull_meV_per_atom": 38, "magnetic_order": "ferrimagnetic", "kind_of_order_is_decided_in_this_method": false}, "notes_on_the_results": {"notes": ["The plasma frequency is 5.01 eV in the ab plane and 4.65 along c, with a root mean square of 4.89.", "The resistivity times λ is 8.34 × 10⁻¹⁶ Ω m² in the ab plane and 9.12 along c, with a harmonic mean of 8.58.", "The mean plasma frequency is 2.93 eV for the majority spin and 3.92 eV for the minority spin, which add in squares. In these sums the two spins have 0.48 and 0.41 states per eV and atom, with root-mean-square velocities of 2.97 and 4.30 × 10⁵ m/s. With one relaxation time, the current's spin polarisation is 28%, in favour of the minority spin.", "The remaining notes are on the crystal's structure and ground state.", "Another structure of this formula, one built by analogy with a form of VCo₂Ni, in space group R-3m, lies 24 meV per atom below the crystal.", "The magnetic order is undecided, since the lowest states are too close to rank with confidence. DFT often gives a metal weak moments that the real one lacks, so this one's may not be real."]}, "run_times": {"this_property": ["r²SCAN single point with band energies, 3 runs (4 atoms, 4,056 k-points, spin-polarised): from 9 s (bands at 140 k-points) to 12 s (bands at 320 k-points) on 16 vCPUs (AMD EPYC), summing to 31 s.", "BoltzTraP2, band interpolation and Boltzmann transport, 2 runs (4 atoms, 16 bands): 16 s (343 irreducible k-points) and 17 s (140 irreducible k-points) on 4 vCPUs (Intel Xeon).", "Together these used 10 vCPU-minutes."]}}